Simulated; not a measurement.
{"formula": "Sr6As2PCl3", "space_group": "C2/m", "property": "effective masses", "method": {"name": "r²SCAN+rVV10 without spin–orbit coupling or phonons, as the bare bands' conductivity masses, averaged over each edge's carriers at 300 K", "program": "The DFT code and BoltzTraP2 26.3.1", "known_error": "We have no test on bands as narrow as its holes', whose masses depend strongly on the functional, and whose real carriers often hop as small polarons, while in our tests the electrons' masses of 12 semiconductors were 8% off HSE06's."}, "notes": ["A carrier's mass is the harmonic mean over directions.", "The distance to the next band is the least at one k-point, among the states within 0.1 eV of the edge.", "Coordinates of k are in the reciprocal axes of the conventional cell.", "The remaining notes are on the crystal's structure and ground state.", "The gap in r²SCAN+rVV10 is typically 20 to 30% too narrow, by our tests."], "values": {"electron_mass_mₑ": 0.46, "electron_masses_by_direction_mₑ": {"at 7° from the normal to the ab plane": 0.45, "at 7° from a": 0.46, "along b": 0.47}, "electron_density_of_states_mass_mₑ": 1.1, "effective_density_of_conduction_states_at_300_K_per_cm3": 2.9e+19, "conduction_bottom_at": "zone-boundary point k = (0.5, 0.5, −0.5)", "distance_to_the_next_conduction_band_eV": 0.49, "hole_mass_mₑ": 3.0, "hole_masses_by_direction_mₑ": {"along a": 2.6, "along b": 2.6, "normal to the ab plane": 4.6}, "hole_density_of_states_mass_mₑ": 4.5, "effective_density_of_valence_states_at_300_K_per_cm3": 2.4e+20, "valence_top_at": "Γ", "distance_to_the_next_valence_band_eV": 0.0}, "structure": {"cell": {"a": 7.735, "b": 13.397, "c": 7.466, "beta": 110.2}, "sites": [["Sr", "4i", 0.2541, 0, 0.7761], ["Sr", "8j", 0.2393, 0.1643, 0.2248], ["As", "4g", 0, 0.3332, 0], ["P", "2a", 0, 0, 0], ["Cl", "2d", 0, 0.5, 0.5], ["Cl", "4h", 0, 0.1654, 0.5]], "relaxed_in": "r²SCAN+rVV10", "starting_structure": "a calculated one from the Alexandria database"}, "ground_state": {"method": "r²SCAN+rVV10", "program": "dft", "energy_above_hull_meV_per_atom": 20, "magnetic_order": "none"}, "notes_on_the_results": {"notes": ["Two bands meet at the valence top, to within 5 meV."]}, "run_times": {"this_property": ["r²SCAN+rVV10 single point with band energies, 6 runs (12 atoms, 3×3×3 k-mesh): from 6 s (bands at 46 k-points) to 22 s (bands at 320 k-points) on 16 vCPUs, summing to 71 s.", "BoltzTraP2, band interpolation and Boltzmann transport (12 atoms, 6 bands, 812 irreducible k-points): 23 s on 4 vCPUs (Intel Xeon).", "Together these used 20 vCPU-minutes."]}}